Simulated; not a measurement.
{"formula": "La4SiTe3", "space_group": "I4/mmm", "property": "relaxed structure and formation energy", "method": {"name": "r²SCAN+rVV10", "program": "dft"}, "notes": ["A learned potential took the relaxation's first steps, and DFT finished it. No distortion of lower symmetry was looked for, except any that an order of spins or orbitals brings, so the crystal may be unstable against one.", "The values with spin–orbit coupling rest on a further run, with no atom moved. All the others leave it out.", "The hull is built from a list of measured and predicted phases of these elements, in the same method. Most of those were relaxed by a learned potential and then loosely by DFT, which in a few left the potential's cell as it was.", "The states at the Fermi level are averaged over about 0.1 eV.", "A label such as La1 counts that element's sites, in the structure's order.", "The formation energy is relative to double hcp La, diamond Si and trigonal Te."], "values": {"formation_energy_eV_per_atom": -1.625, "energy_above_hull_meV_per_atom": 27, "cohesive_energy_eV_per_atom": 5.28, "band_gap_eV": 0.0, "states_at_fermi_level_per_eV_per_atom": 0.44, "unenhanced_sommerfeld_coefficient_mJ_per_K2_per_mol_of_atoms": 1.05, "density_g_per_cm3": 6.08, "volume_Å3_per_atom": 33.02, "magnetic_order": "none", "formation_energy_with_spin_orbit_eV_per_atom": -1.621, "band_gap_with_spin_orbit_eV": 0.0, "states_at_fermi_level_with_spin_orbit_per_eV_per_atom": 0.44, "dimensions_of_bonding": 3, "is_polar": false, "nearest_neighbours_Å": {"La–Si": 3.02, "La–Te": 3.21}, "neighbours": {"La1": "2 Si at 3.21 Å and 4 Te at 3.21 Å", "La2": "1 Si at 3.02 Å and 5 Te (4 at 3.21 and 1 at 3.40 Å)", "Si": "6 La (2 at 3.02 and 4 at 3.21 Å) [octahedron]", "Te1": "6 La (4 at 3.21 and 2 at 3.40 Å)", "Te2": "6 La at 3.21 Å"}, "lowest_mixture_of_other_formulas": [{"formula": "La3SiTe2", "space_group": "Fddd", "share_of_atoms": 0.5, "formation_energy_eV_per_atom": -1.576, "structure_is_from": "Alexandria"}, {"formula": "La6SiTe5", "space_group": "C2/m", "share_of_atoms": 0.5, "formation_energy_eV_per_atom": -1.728, "structure_is_from": "Alexandria"}], "energy_above_that_mixture_meV_per_atom": 27}, "structure": {"cell": {"a": 6.413, "c": 12.847}, "sites": [["La", "4c", 0, 0.5, 0], ["La", "4e", 0, 0, 0.2351], ["Si", "2a", 0, 0, 0], ["Te", "2b", 0, 0, 0.5], ["Te", "4d", 0, 0.5, 0.25]], "relaxed_in": "r²SCAN+rVV10", "before_relaxation": {"source": "a calculated one, made by putting other elements into a structure from the Materials Project or the Crystallography Open Database and relaxing it with the learned potential PET-OMat", "space_group": "I4/mmm", "cell": {"a": 6.43, "c": 12.888}, "sites": [["La", "4c", 0, 0.5, 0], ["La", "4e", 0, 0, 0.2342], ["Si", "2a", 0, 0, 0], ["Te", "2b", 0, 0, 0.5], ["Te", "4d", 0, 0.5, 0.25]]}}, "notes_on_the_results": {"notes": ["Through its 4 Te, La1 shares edges with 4 La, and corners with 12 La (La–Te–La 87 to 180°). Through its 5 Te, La2 shares edges with 8 La, and corners with 9 La (La–Te–La 87 to 180°). That count leaves out Si.", "Another structure of this formula, one built by analogy with a form of La₄GaTe₃, in space group P2/c, lies 26 meV per atom below the crystal. That structure has a formation energy of −1.651 eV per atom and 33.1 Å³ per atom, and is listed with 16 atoms in its primitive cell. On its own mesh of k-points, that structure's gap is zero in r²SCAN+rVV10.", "No lower state came from starting with parallel spins."], "on_the_method": {"known_error": "On compounds with a large volume per atom in our tests, it missed measured formation enthalpies by 0.06 eV per atom and volumes by 1.7% on average. Its competing phases and elements may have used any of our builds. Put on one zero, their energies agreed within 0.13 meV per atom in nine of ten, but about one magnetic run in fifty ended in another state."}}, "run_times": {"relaxation_and_ground_state": ["r²SCAN+rVV10 single point, 5 runs (8 atoms): from 10 s (147 k-points, light settings) to 17 s (392 k-points) on 4 vCPUs (AMD EPYC), summing to 68 s.", "r²SCAN+rVV10 relaxation (8 atoms, 147 k-points, 4 steps): 7 s on 16 vCPUs (AMD EPYC).", "r²SCAN+rVV10 single point with band energies (8 atoms, 200 k-points, bands at 90 k-points): 10 s on 16 vCPUs (AMD EPYC).", "r²SCAN+rVV10 single point with density of states (8 atoms, 75 k-points, 600-point k-mesh for the density of states): 21 s on 4 vCPUs (AMD EPYC).", "r²SCAN+rVV10+SOC single point with density of states (8 atoms, 75 k-points, 600-point k-mesh for the density of states): 26 s on 16 vCPUs (Intel Xeon).", "Together these used 17 vCPU-minutes."]}}